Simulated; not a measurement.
{"formula": "Na5UO5", "space_group": "C2/m", "property": "magnetic ordering temperature, exchange couplings and magnons", "method": {"name": "r²SCAN+U (U = 1 eV on uranium) fit to collinear orders' energies, with a classical Monte Carlo", "program": "The DFT code and UppASD 6.0.2", "known_error": "Our tests had too few crystals with such spins to give its error."}, "notes": ["The couplings are from the energies of collinear orders, with the relaxed crystal held. 10 runs were made, in cells of up to 22 atoms. The k-meshes have 30 to 36 points.", "The Curie–Weiss temperature is much rougher than an ordering temperature, and can have the wrong sign where couplings compete.", "With the same couplings, quantum spins S would have mean-field and Curie–Weiss temperatures (S + 1)/S times as large as these classical ones.", "With a U the couplings and magnons may still be too strong. Classical spins order too low, which can hide that in the temperature.", "The remaining notes are on the crystal's structure and ground state.", "The ground state's moments on uranium are the spins alone, without the orbital moments that spin–orbit coupling brings. The real moments on uranium, and their order, may be quite different, or they may vanish.", "In our tests on UO₂, CeO₂ and CeF₃, the gap in r²SCAN+U was about 1 to 3 eV too narrow (against the measured gaps in Chen and Kaltsoyannis, J. Phys. Chem. C 126, 11426, 2022; Lukens et al., Chemical Science, 2023; and Itoh et al., Journal of Luminescence, 2009).", "With spin–orbit coupling a gap in r²SCAN+U is usually too narrow, so it needn't be nearer the real one than the gap without.", "r²SCAN+U can choose the wrong magnetic order, or give one to a crystal that really has none."], "caution": "Some of these results are doubtful; see the notes after them.", "values": {"neel_temperature_K": null}, "structure": {"cell": {"a": 10.987, "b": 4.58, "c": 6.575, "beta": 108.68}, "sites": [["Na", "2a", 0, 0, 0], ["Na", "4i", 0.298, 0, 0.167], ["Na", "4i", 0.3189, 0, 0.6436], ["U", "2c", 0, 0, 0.5], ["O", "2d", 0, 0.5, 0.5], ["O", "4i", 0.1386, 0, 0.3371], ["O", "4i", 0.1499, 0, 0.8045]], "relaxed_in": "r²SCAN+U (U = 1 eV on uranium)", "starting_structure": "a calculated one from the Alexandria database"}, "ground_state": {"method": "r²SCAN+U", "program": "dft", "energy_above_hull_meV_per_atom": 0, "magnetic_order": "antiferromagnetic"}, "notes_on_the_results": {"notes": ["Because of the f moments of U, none of the figures below is given as a value.", "They are fitted to E = −Σ J e·e over pairs of unit vectors, so a positive J favours parallel spins. There are 5 couplings, out to 8.0 Å, which take in those of longer bonds. They have as many terms as there are energies, so nothing tests the fit. The spins are U 1.0 μB, by the orders' net moments. Spin–orbit coupling is left out, and the functional describes the f moments of U badly, so what follows may be far from the truth.", "The chief couplings in meV, each with the first atom's number of such neighbours and how their spins lie: U–U −1.15 (2 at 4.58 Å, opposed), +0.03 (4 at 5.95 Å, half opposed), −0.04 (2 at 6.58 Å, opposed), −0.01 (4 at 7.45 Å, half opposed), 0.00 (4 at 8.01 Å, parallel).", "All of one atom's couplings add up to: U +2.36 meV. In such a sum each counts as positive where it favours this order. In the model, parallel spins lie 2.3 meV per spin above this order, with the structure held.", "In the model this order is stable against every small turn, so no spiral, canting or other order lies lower.", "In a classical Monte Carlo (UppASD) it orders at 1.5 K, against 9.1 K in mean field. In one direction the order has next to no stiffness, so the Monte Carlo's figure depends much on the shape of the sample that was simulated, and isn't given as a value. The Curie–Weiss temperature is −8.9 K for these classical spins.", "Magnons, by UppASD's linear spin-wave theory without anisotropy: their band is 4.9 meV wide, and long waves travel at 3.2 km/s in the fastest direction. The long waves' speed in the slowest direction couldn't be settled."]}, "run_times": {"this_property": ["r²SCAN+U single point, 4 runs (22 atoms, spin-polarised): from 14 s (36 k-points) to 31 s (32 k-points) on 16 vCPUs, summing to 92 s.", "r²SCAN+U single point, 6 runs (22 atoms, spin-polarised): from 37 s to 71 s (both of those: 36 k-points) on 4 vCPUs (Intel Xeon), summing to 6.2 min.", "UppASD, classical Heisenberg Monte Carlo temperature scan with the model's ground state and spin waves (2 spins and 16 couplings per cell, supercells of some thousands of spins): 24 s on 16 vCPUs (AMD EPYC).", "Together these used 56 vCPU-minutes."]}}